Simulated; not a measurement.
{"formula": "AgAlO2", "space_group": "P6_3/mmc", "property": "infrared spectrum", "method": {"name": "r²SCAN, from the harmonic vibrations at Γ and the Born charges", "program": "dft", "known_error": "In our tests of r²SCAN on 200 measured infrared and Raman lines of 41 crystals, half of the frequencies were within 1.6% and nine in ten within 7%, soft ones worst, but no intensity was compared with a measurement."}, "notes": ["By symmetry, the optical modes are A1g + E1g + 2E2g, seen in Raman spectra alone; 2A2u + 2E1u, seen in infrared spectra alone; and 2B1g + 2B2u + 2E2u, seen in neither.", "The lines are at their harmonic, transverse frequencies. Stability away from Γ wasn't calculated. Only some are described one by one, mostly the strongest. Intensities are areas, averaged over directions and for a mole of the formula as it's written. A relative one has the largest as 100, and is null where symmetry forbids the line. Brackets give the direction of the field that is absorbed. Only the main shares of the kinetic energy are given. A line with no motion named may still stretch bonds.", "The remaining notes are on the crystal's structure and ground state.", "r²SCAN puts Cu's and Ag's filled d levels too high, so such a compound's gap is typically 0.8 to 1.5 eV too narrow, and can close."], "structure": {"cell": {"a": 2.88, "c": 12.26}, "sites": [["Ag", "2c", "1/3", "2/3", 0.25], ["Al", "2a", 0, 0, 0], ["O", "4f", "1/3", "2/3", 0.0779]], "relaxed_in": "r²SCAN", "starting_structure": "a measured one from the Crystallography Open Database"}, "values": {"infrared_active_lines": 4, "strongest_line_cm-1": 481, "its_intensity_km_per_mol": 1654, "total_intensity_km_per_mol": 2760, "highest_polar_longitudinal_frequency_cm-1": 820, "lines": [{"frequency_cm-1": 48, "symmetry": "E2u", "relative_intensity": null, "raman_active": false, "kinetic_energy": "O 53%, Al 47%"}, {"frequency_cm-1": 374, "symmetry": "A2u (∥ c)", "relative_intensity": 3, "raman_active": false, "kinetic_energy": "Al 36%, Ag 35%, O 29%"}, {"frequency_cm-1": 481, "symmetry": "E1u (⊥ c)", "relative_intensity": 100, "raman_active": false, "kinetic_energy": "Al 51%, O 49%", "motion": "stretches Al–O"}, {"frequency_cm-1": 655, "symmetry": "A2u (∥ c)", "relative_intensity": 63, "raman_active": false, "kinetic_energy": "O 52%, Al 48%", "motion": "stretches Al–O"}, {"frequency_cm-1": 807, "symmetry": "B2u", "relative_intensity": null, "raman_active": false, "kinetic_energy": "O 56%, Al 44%", "motion": "stretches Al–O"}], "all_absorbing_lines_cm-1": [96, 374, 481, 655], "their_relative_intensities": [1, 3, 100, 63]}, "ground_state": {"method": "r²SCAN", "program": "dft", "energy_above_hull_meV_per_atom": 0, "magnetic_order": "none"}, "notes_on_the_results": {"notes": ["The Born charges, as means over directions and each element's atoms, are 1.17 for Ag, 3.09 for Al and −2.13 for O."]}, "run_times": {"this_property": ["r²SCAN DFPT Γ-point phonons, permittivity and Born charges with their ground state (8 atoms, 300 k-points, 400-point k-mesh for the field's response in a reduced basis): 46 s on 16 vCPUs (AMD EPYC)."]}}